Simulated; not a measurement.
{"material": "amorphous SiO₂/largely crystalline HfO₂ with an oxide layer of 50% Sr and 50% Zr, at 10.9×10¹⁴ cations/cm²", "family": "thinner and thicker dipole layers between amorphous silica and largely crystalline hafnia", "design": {"dopant": "Zr", "codopant": "Sr", "share": 50, "cations": 12}, "added_cations_1e14_per_cm2": {"Sr": 5.44, "Zr": 5.44}, "method": "Learned potentials made this structure. NEP89 quenched the two films, and PET-MAD relaxed them, and then, with every mass set to 25 u, melted the middle of the stack at 5000 K, held it at 3200 K for 4.5 ps, cooled it to 1400 K in 9 ps and then to 100 K, and relaxed it. r²SCAN at 500 eV (PAW, Γ point, dipole correction) then relaxed it for up to 12 steps, towards 0.12 eV/Å. Atoms tagged 0 stayed where the potentials put them, and those tagged 2 moved as one body. The undoped stacks' and crystalline oxides' values were calculated beforehand in the DFT code, with the same PAW files. A threshold shift is the vacuum step of a blank, which is the same stack with a layer of HfO₂, less this stack's. The blank's layer has as many cations as this one. What HSE06 adds to the blank is taken from a blank with eight. No cell was tested for whether bonds still join the silica to the hafnia.", "check_against_measurements": "At this dose the method failed its check. With La, Al and Y, mean shifts from the blank were 0.37 V off, where predicting no shift gives 0.29, though the three came out in the measured order. From the stack with no layer, which wasn't the check's zero, they were 0.20 V off. The measured values were interpolated or scaled from other doses, and the other elements and quantities are unchecked at this one. Measured with Sr alone, in other stacks: the most negative of five caps of unknown dose (Kirsch et al., Applied Physics Letters, 2008), whose shifts were 0.25 to 0.6 V in size (Sivasubramani et al., VLSI Symposium 2007). No measured shift was compared for Zr.", "limits": "There is no silicon channel, gate metal or fixed charge, and the layer was put at the interface by hand. The potentials have no explicit long-range electrostatics. PET-MAD's energies favour large dipoles more than r²SCAN's do, so it probably exaggerates differences between layers. The slab's free faces can set its gap. The melt's height is fixed by an assumed volume for each oxide, which the added thickness mostly repeats.", "note": "This is one small glass. Its step scatters from glass to glass by 0.6 to 1.2 V, depending on the layer, so only the mean of many is a prediction. A state's shares are as the DFT code divides it among the atoms, and another division would give other shares.", "zero_of_the_shifts": "The blank only adds HfO₂ to HfO₂, which should shift nothing, yet its vacuum step lies 0.41 ± 0.05 V from that of the stack with no layer, for an unknown cause. So the zero of these shifts is unsure by about that much, and those from the blank were mostly more negative than the measured ones.", "threshold_shift_of_all_cells_V": {"mean": -0.906, "standard_error": 0.074, "cells": 127, "mean_from_the_stack_with_no_layer": -0.501}, "r2SCAN": {"vacuum_step_hafnia_less_silica_eV": -0.385, "slab_gap_eV": 4.064, "highest_filled_state_shares": {"O": 0.96, "Si": 0.0, "Hf": 0.04, "Zr": 0.0, "Sr": 0.0}, "lowest_empty_state_shares": {"O": 0.34, "Si": 0.01, "Hf": 0.05, "Zr": 0.57, "Sr": 0.03}, "threshold_shift_V": -2.406, "largest_force_left_eV_per_angstrom": 0.543, "dopants": {"Sr": {"effective_coordination_number": 5.17, "oxygen_bond_angstrom": 2.51, "share_of_its_oxygens_on_Si": 0.37, "share_of_its_oxygens_on_Hf": 0.6}, "Zr": {"effective_coordination_number": 5.23, "oxygen_bond_angstrom": 2.08, "share_of_its_oxygens_on_Si": 0.48, "share_of_its_oxygens_on_Hf": 0.4}}, "Si_O_Si_bridges": 41, "oxygens_on_one_Si": 14, "O_O_bonds": 0}, "structure_from_the_learned_potentials": {"cell_angstrom": [10.5, 10.5, 30.0], "elements": "O O O O O O Si O O O O Si O Si O O O O O O Si Si O O O Si O O Si Si O O Si O O O Si Si O O O Si O Si O Si O O O O O Si Si Si O O Si Si O Si O Si O Si O O O Si O O O Si O Hf Hf O O Hf O Hf Hf O O Hf O O Hf O O O O O Hf Hf Hf O O O O O O Hf O Hf O O O Hf O Hf O Hf Hf Hf O O Hf O O O O O O Hf O O O O O O O O Hf O O O Hf Hf O O Hf Hf O O Zr Zr O O O Zr O O Zr Sr O O O O Zr O O Sr O O O Sr Zr Sr O Sr Sr O O O", "tags": "011100101001001010101011100101000010110010110100011001110010010011011101122211221122222221111111222122221222111221111121211112221121122121222111111111111111111111111111111111", "positions_angstrom": [[5.513, 0.102, 5.334], [9.487, 0.556, 9.482], [0.133, 6.572, 11.83], [6.341, 7.524, 10.226], [1.048, 9.253, 6.098], [4.401, 6.578, 8.222], [4.382, 3.532, 9.477], [0.268, 1.223, 5.293], [4.377, 9.399, 14.428], [9.171, 1.807, 7.279], [7.974, 6.078, 5.165], [0.342, 2.572, 14.517], [6.774, 4.021, 6.143], [9.333, 6.546, 7.907], [8.24, 1.545, 11.46], [2.059, 8.61, 8.412], [5.978, 0.935, 13.964], [5.366, 3.629, 8.225], [9.332, 6.527, 9.533], [2.837, 3.448, 8.785], [5.113, 7.685, 9.193], [8.251, 4.642, 5.944], [4.696, 4.658, 10.611], [8.122, 7.101, 11.935], [5.566, 6.109, 12.817], [6.03, 10.327, 8.348], [4.247, 4.987, 6.18], [6.614, 0.364, 9.736], [10.263, 1.562, 8.432], [2.58, 9.001, 9.86], [8.074, 7.434, 7.352], [4.642, 2.486, 5.926], [9.298, 1.867, 5.659], [9.106, 3.44, 5.222], [8.246, 9.39, 10.992], [2.879, 0.58, 5.833], [5.181, 10.194, 13.284], [1.028, 7.882, 12.287], [4.71, 0.629, 7.808], [7.489, 8.835, 5.238], [6.075, 3.459, 12.634], [4.408, 0.924, 6.218], [1.432, 8.818, 11.012], [3.513, 1.15, 10.935], [7.22, 0.104, 7.295], [5.059, 4.722, 12.256], [5.75, 8.758, 8.111], [9.016, 5.047, 7.333], [2.831, 7.26, 6.277], [2.117, 2.07, 11.062], [2.981, 0.047, 9.887], [1.318, 0.357, 6.214], [1.547, 7.996, 7.004], [1.684, 3.25, 9.933], [0.173, 8.816, 13.268], [1.511, 4.591, 10.763], [7.268, 7.373, 5.919], [4.265, 6.544, 6.6], [6.119, 9.112, 12.441], [5.257, 3.793, 6.612], [1.049, 0.831, 7.75], [7.108, 8.272, 11.462], [5.643, 7.14, 5.958], [7.098, 10.354, 5.683], [4.594, 2.128, 10.277], [3.913, 8.168, 10.18], [0.276, 7.023, 7.287], [8.111, 0.383, 10.374], [8.888, 4.646, 11.452], [0.275, 2.829, 9.274], [8.124, 0.929, 5.021], [9.177, 6.191, 11.119], [8.869, 1.893, 20.556], [0.441, 1.875, 24.548], [0.442, 7.13, 24.546], [5.694, 3.028, 24.97], [7.938, 3.924, 18.793], [5.951, 1.682, 18.131], [9.195, 8.279, 24.971], [9.192, 9.715, 23.442], [0.59, 5.386, 20.616], [7.651, 0.479, 18.493], [2.186, 8.277, 24.972], [7.441, 7.131, 24.551], [7.441, 0.626, 22.962], [3.941, 0.625, 22.96], [2.192, 4.464, 23.45], [5.692, 8.279, 24.979], [9.192, 5.837, 24.92], [5.64, 4.169, 21.363], [1.799, 7.035, 20.591], [9.869, 7.008, 19.949], [7.631, 0.234, 20.502], [0.848, 8.706, 17.79], [7.545, 3.55, 20.677], [9.24, 9.658, 21.415], [7.445, 3.352, 23.155], [3.942, 5.877, 22.964], [0.445, 5.868, 22.967], [0.251, 9.897, 19.285], [0.443, 3.342, 23.157], [3.941, 7.128, 24.551], [5.689, 0.588, 24.916], [2.19, 9.712, 23.441], [2.083, 4.064, 21.276], [0.441, 8.592, 23.148], [2.194, 5.835, 24.921], [5.693, 4.468, 23.445], [2.764, 9.023, 18.722], [3.926, 10.134, 20.175], [0.635, 6.375, 15.135], [5.691, 9.716, 23.447], [9.195, 4.466, 23.449], [8.557, 5.877, 18.667], [7.484, 8.644, 19.755], [7.218, 5.906, 20.197], [4.301, 4.59, 17.21], [5.734, 9.814, 21.291], [2.19, 3.024, 24.978], [5.646, 4.76, 15.655], [3.942, 3.35, 23.16], [4.611, 2.324, 16.381], [9.514, 8.146, 17.117], [3.975, 3.506, 20.464], [2.616, 4.452, 16.261], [9.19, 0.585, 24.915], [3.942, 8.599, 23.162], [0.441, 0.618, 22.963], [7.189, 2.105, 16.515], [9.34, 4.48, 21.322], [7.44, 5.878, 22.967], [0.207, 4.596, 18.796], [6.529, 7.556, 20.972], [9.192, 3.027, 24.975], [5.69, 5.837, 24.919], [6.319, 1.855, 20.237], [7.442, 1.882, 24.544], [3.273, 7.014, 18.983], [7.441, 8.599, 23.16], [2.19, 0.583, 24.913], [3.94, 1.878, 24.546], [0.411, 8.645, 20.825], [2.132, 9.741, 21.297], [4.75, 7.741, 20.136], [10.072, 7.977, 15.15], [0.805, 5.069, 16.764], [8.164, 7.374, 14.832], [0.274, 2.974, 16.085], [3.306, 4.979, 19.16], [7.595, 5.65, 15.622], [3.59, 4.436, 12.997], [1.446, 1.455, 14.169], [1.765, 5.079, 12.65], [0.821, 1.697, 20.931], [9.481, 2.029, 13.738], [9.199, 5.194, 16.726], [2.293, 7.092, 12.897], [7.824, 3.934, 14.483], [6.064, 2.695, 15.03], [4.918, 0.014, 18.386], [1.503, 6.8, 17.764], [9.27, 2.226, 17.809], [4.271, 6.619, 17.252], [5.072, 3.416, 18.697], [7.121, 6.484, 17.425], [0.228, 0.557, 12.245], [8.153, 3.227, 12.622], [2.972, 0.486, 15.71], [3.334, 1.59, 20.193], [4.153, 6.954, 14.572], [6.925, 8.876, 17.449], [4.052, 0.405, 12.253], [1.084, 9.367, 15.986], [0.591, 3.961, 13.673]]}, "structure_after_r2SCAN": {"cell_angstrom": [10.5, 10.5, 30.0], "elements": "O O O O O O Si O O O O Si O Si O O O O O O Si Si O O O Si O O Si Si O O Si O O O Si Si O O O Si O Si O Si O O O O O Si Si Si O O Si Si O Si O Si O Si O O O Si O O O Si O Hf Hf O O Hf O Hf Hf O O Hf O O Hf O O O O O Hf Hf Hf O O O O O O Hf O Hf O O O Hf O Hf O Hf Hf Hf O O Hf O O O O O O Hf O O O O O O O O Hf O O O Hf Hf O O Hf Hf O O Zr Zr O O O Zr O O Zr Sr O O O O Zr O O Sr O O O Sr Zr Sr O Sr Sr O O O", "tags": "011100101001001010101011100101000010110010110100011001110010010011011101122211221122222221111111222122221222111221111121211112221121122121222111111111111111111111111111111111", "positions_angstrom": [[5.513, 0.102, 5.334], [9.49, 0.529, 9.454], [0.121, 6.447, 11.704], [6.384, 7.421, 10.181], [1.048, 9.253, 6.098], [4.401, 6.578, 8.222], [4.37, 3.557, 9.473], [0.268, 1.223, 5.293], [4.402, 9.443, 14.388], [9.171, 1.807, 7.279], [7.974, 6.078, 5.165], [0.136, 2.502, 14.428], [6.774, 4.021, 6.143], [9.333, 6.546, 7.907], [8.32, 1.509, 11.442], [2.059, 8.61, 8.412], [5.997, 0.912, 13.64], [5.366, 3.629, 8.225], [9.3, 6.542, 9.509], [2.837, 3.448, 8.785], [5.141, 7.657, 9.185], [8.251, 4.642, 5.944], [4.717, 4.732, 10.548], [8.158, 7.09, 11.923], [5.726, 5.96, 12.909], [6.03, 10.327, 8.348], [4.247, 4.987, 6.18], [6.606, 0.39, 9.729], [10.263, 1.562, 8.432], [2.639, 8.96, 9.84], [8.074, 7.434, 7.352], [4.642, 2.486, 5.926], [9.298, 1.867, 5.659], [9.106, 3.44, 5.222], [8.203, 9.365, 10.948], [2.879, 0.58, 5.833], [5.147, 10.159, 13.151], [0.939, 7.791, 12.152], [4.71, 0.629, 7.808], [7.489, 8.835, 5.238], [6.024, 3.371, 12.451], [4.408, 0.924, 6.218], [1.48, 8.764, 10.956], [3.492, 1.105, 10.858], [7.22, 0.104, 7.295], [5.06, 4.681, 12.182], [5.75, 8.758, 8.111], [9.016, 5.047, 7.333], [2.831, 7.26, 6.277], [2.058, 1.918, 10.948], [3.106, -0.019, 9.779], [1.318, 0.357, 6.214], [1.547, 7.996, 7.004], [1.679, 3.247, 9.974], [-0.013, 8.794, 12.954], [1.577, 4.434, 11.021], [7.268, 7.373, 5.919], [4.265, 6.544, 6.6], [6.009, 9.014, 12.312], [5.257, 3.793, 6.612], [1.049, 0.831, 7.75], [7.107, 8.218, 11.416], [5.643, 7.14, 5.958], [7.098, 10.354, 5.683], [4.558, 2.161, 10.3], [3.951, 8.105, 10.194], [0.276, 7.023, 7.287], [8.113, 0.368, 10.351], [8.723, 4.601, 11.33], [0.275, 2.853, 9.25], [8.124, 0.929, 5.021], [9.142, 6.115, 11.068], [8.095, 1.887, 20.052], [-0.317, 1.874, 23.969], [-0.316, 7.129, 23.967], [4.936, 3.028, 24.391], [7.267, 3.834, 18.199], [5.326, 1.798, 17.645], [8.438, 8.279, 24.392], [8.435, 9.714, 22.863], [-0.158, 5.474, 20.12], [6.94, 0.492, 18.023], [1.429, 8.277, 24.393], [6.683, 7.131, 23.972], [6.683, 0.625, 22.383], [3.183, 0.625, 22.38], [1.434, 4.464, 22.87], [4.934, 8.279, 24.4], [8.434, 5.837, 24.341], [4.874, 4.211, 20.779], [1.083, 7.091, 19.982], [9.111, 7.066, 19.458], [6.845, 0.207, 19.997], [0.324, 8.819, 17.257], [6.802, 3.567, 20.111], [8.495, 9.671, 20.831], [6.687, 3.351, 22.576], [3.184, 5.876, 22.385], [-0.313, 5.868, 22.388], [-0.361, 10.003, 18.724], [-0.315, 3.342, 22.578], [3.183, 7.127, 23.972], [4.931, 0.587, 24.337], [1.433, 9.712, 22.862], [1.36, 4.18, 20.701], [-0.316, 8.592, 22.569], [1.437, 5.835, 24.342], [4.935, 4.468, 22.866], [2.24, 9.017, 18.221], [3.17, 10.325, 19.681], [-0.047, 6.406, 14.546], [4.933, 9.716, 22.868], [8.438, 4.466, 22.869], [7.938, 5.785, 18.111], [6.691, 8.628, 19.234], [6.603, 5.791, 19.634], [3.605, 4.559, 16.537], [4.911, 9.82, 20.692], [1.432, 3.024, 24.398], [5.209, 4.774, 15.285], [3.184, 3.35, 22.581], [4.046, 2.441, 15.811], [8.991, 8.32, 16.61], [3.205, 3.617, 19.836], [2.043, 4.816, 15.166], [8.433, 0.584, 24.336], [3.185, 8.599, 22.583], [-0.317, 0.618, 22.384], [6.625, 2.072, 16.084], [8.619, 4.46, 20.76], [6.683, 5.878, 22.388], [-0.552, 4.735, 18.291], [5.907, 7.399, 20.456], [8.434, 3.027, 24.396], [4.932, 5.837, 24.34], [5.546, 1.874, 19.727], [6.684, 1.881, 23.965], [2.64, 6.975, 18.476], [6.683, 8.599, 22.581], [1.432, 0.582, 24.334], [3.183, 1.877, 23.966], [-0.33, 8.709, 20.246], [1.418, 9.79, 20.729], [4.115, 7.275, 19.735], [9.484, 8.072, 14.65], [0.216, 5.184, 16.278], [7.522, 7.671, 14.486], [0.07, 3.022, 15.968], [2.358, 4.876, 18.323], [7.039, 5.772, 15.009], [3.593, 4.425, 12.922], [1.41, 1.62, 14.036], [1.646, 4.985, 13.013], [0.013, 1.816, 20.407], [9.276, 1.727, 13.909], [8.701, 5.35, 16.168], [2.167, 7.042, 12.884], [7.548, 3.877, 14.336], [5.657, 2.739, 14.557], [4.108, 0.247, 17.82], [0.895, 6.896, 17.159], [8.67, 2.136, 17.311], [3.698, 6.574, 16.771], [4.396, 3.55, 18.141], [6.592, 6.527, 16.834], [0.229, 0.546, 12.171], [8.262, 3.159, 12.647], [2.722, 0.323, 15.619], [2.525, 1.737, 19.633], [4.042, 7.067, 14.348], [6.548, 8.936, 16.803], [3.944, 0.31, 12.182], [0.578, 9.501, 15.49], [-0.044, 3.799, 13.354]]}, "run_times": ["melt and quench of 2 cells with the learned potential PET-MAD, 64 runs (174 atoms): 2,868 to 5,263 s each on 4 vCPUs (AMD EPYC, Intel Xeon).", "r²SCAN relaxation, 127 runs (174 atoms): 126 to 1,047 s each on 16 vCPUs (AMD EPYC, Intel Xeon).", "HSE06 single point, 4 runs (174 atoms): 421 to 773 s each on 16 vCPUs (AMD EPYC)."]}